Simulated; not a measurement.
{"series": "Core levels of the products of the adsorption of trimethylsilyl compounds, Me3SiX, on hydroxylated monoclinic HfO₂(-111), with 2.3 terminal OH and 2.3 bridging OH per nm²", "what_changes": "the group X", "about": "These values are gathered from the members' own records, and the series may have further members that aren't given here. A pair of members is compared in the methods that have both. The methods disagree on it if two put it in opposite orders, each by more than any stated margin, and it's otherwise too close to tell if one is within that margin. Signs are counted likewise. A percentage is null where the mean size is within the margin. Agreement between methods doesn't show that they're right.", "quantities": [{"quantity": "Si 2p3/2 binding energy from the clean face's vacuum level, in eV", "methods_and_checks": ["Plane-wave PAW DFT in VASP 6.6.1, as the difference of total energies with and without a core hole, corrected on a surface for the hole's periodic images. Each functional takes the same structure, which r²SCAN+rVV10 in our DFT code relaxed, mostly from a learned potential's proposal. Each element's binding energies are tied to one measured line, so the functionals' agreement on their size shows little, and it's their changes between members that test them. The runs have a frozen core, and on our test molecules r²SCAN's 2p shifts of Al, Si, P and S were on average 6 to 7% larger than all-electron PySCF's, by up to 0.6 eV, and some metals' were off by as large a share or more. A small shift whose initial- and final-state parts nearly cancel can be off by a larger one. A member with unlike atoms of an element gives the sort that its note names. Unless the quantity names an element, that atom can be of another element from one member to the next, as the one that binds comes first. Outside metals each face has its own zero, its vacuum level, so a change of binding energy between faces includes that of their potentials, and spectra wouldn't show it as it stands. Members can differ in their site and coverage, and their own records have the known errors."], "members": [{"member": "SiMe3F", "note": "2p3/2 of Si in C3H9Si, bonded to 3 C, and to O of the surface; its sort is unchecked against measurements", "r²SCAN": 106.46, "HSE06": 106.5, "PBEsol": 106.38}, {"member": "SiMe3Cl", "note": "2p3/2 of Si in C3H9Si, bonded to 3 C, and to O of the surface; its sort is unchecked against measurements", "r²SCAN": 106.27, "HSE06": 106.3, "PBEsol": 106.2}, {"member": "SiMe3(OMe)", "note": "2p3/2 of Si in C3H9Si, bonded to 3 C, and to O of the surface; its sort is unchecked against measurements", "r²SCAN": 106.21, "HSE06": 106.24, "PBEsol": 106.13}], "agreement": {"margin": 0.1, "all methods": {"on_each_member's_sign": {"agree": 3, "disagree": 0}, "on_each_pair's_order": {"agree": 2, "disagree": 0, "too_close_to_tell": 1}}, "HSE06 against r²SCAN": {"on_each_member's_sign": {"agree": 3, "disagree": 0}, "on_each_pair's_order": {"agree": 2, "disagree": 0, "too_close_to_tell": 1}, "mean_difference": 0.0333, "mean_absolute_difference_as_percent_of_the_mean_size": 0.0, "mean_absolute_difference_in_changes_between_members_as_percent_of_their_mean_size": 4.0}, "PBEsol against r²SCAN": {"on_each_member's_sign": {"agree": 3, "disagree": 0}, "on_each_pair's_order": {"agree": 2, "disagree": 0, "too_close_to_tell": 1}, "mean_difference": -0.0767, "mean_absolute_difference_as_percent_of_the_mean_size": 0.1, "mean_absolute_difference_in_changes_between_members_as_percent_of_their_mean_size": 4.0}}}, {"quantity": "shift of the named atom's line from the free molecule's, in eV", "methods_and_checks": ["Plane-wave PAW DFT in VASP 6.6.1, as the difference of total energies with and without a core hole, corrected on a surface for the hole's periodic images. Each functional takes the same structure, which r²SCAN+rVV10 in our DFT code relaxed, mostly from a learned potential's proposal. Each element's binding energies are tied to one measured line, so the functionals' agreement on their size shows little, and it's their changes between members that test them. The runs have a frozen core, and on our test molecules r²SCAN's 2p shifts of Al, Si, P and S were on average 6 to 7% larger than all-electron PySCF's, by up to 0.6 eV, and some metals' were off by as large a share or more. A small shift whose initial- and final-state parts nearly cancel can be off by a larger one. A member with unlike atoms of an element gives the sort that its note names. Unless the quantity names an element, that atom can be of another element from one member to the next, as the one that binds comes first. Outside metals each face has its own zero, its vacuum level, so a change of binding energy between faces includes that of their potentials, and spectra wouldn't show it as it stands. Members can differ in their site and coverage, and their own records have the known errors."], "members": [{"member": "SiMe3F", "note": "2p3/2 of Si in C3H9Si, bonded to 3 C, and to O of the surface; counted from free SiMe3F's Si bonded to F and 3 C; its sort is unchecked against measurements", "r²SCAN": -0.59, "HSE06": -0.59, "PBEsol": -0.64}, {"member": "SiMe3Cl", "note": "2p3/2 of Si in C3H9Si, bonded to 3 C, and to O of the surface; counted from free SiMe3Cl's Si bonded to 3 C and Cl; its sort is unchecked against measurements", "r²SCAN": -0.65, "HSE06": -0.64, "PBEsol": -0.69}, {"member": "SiMe3(OMe)", "note": "2p3/2 of Si in C3H9Si, bonded to 3 C, and to O of the surface; counted from free SiMe3(OMe)'s Si bonded to O and 3 C; its sort is unchecked against measurements", "r²SCAN": -0.11, "HSE06": -0.1, "PBEsol": -0.18}], "agreement": {"margin": 0.1, "all methods": {"on_each_member's_sign": {"agree": 2, "disagree": 0, "too_close_to_tell": 1}, "on_each_pair's_order": {"agree": 2, "disagree": 0, "too_close_to_tell": 1}}, "HSE06 against r²SCAN": {"on_each_member's_sign": {"agree": 2, "disagree": 0, "too_close_to_tell": 1}, "on_each_pair's_order": {"agree": 2, "disagree": 0, "too_close_to_tell": 1}, "mean_difference": 0.00667, "mean_absolute_difference_as_percent_of_the_mean_size": 1.5, "mean_absolute_difference_in_changes_between_members_as_percent_of_their_mean_size": 1.9}, "PBEsol against r²SCAN": {"on_each_member's_sign": {"agree": 3, "disagree": 0}, "on_each_pair's_order": {"agree": 2, "disagree": 0, "too_close_to_tell": 1}, "mean_difference": -0.0533, "mean_absolute_difference_as_percent_of_the_mean_size": 11.9, "mean_absolute_difference_in_changes_between_members_as_percent_of_their_mean_size": 5.6}}}, {"quantity": "C 1s binding energy from the clean face's vacuum level, in eV", "methods_and_checks": ["Plane-wave PAW DFT in VASP 6.6.1, as the difference of total energies with and without a core hole, corrected on a surface for the hole's periodic images. Each functional takes the same structure, which r²SCAN+rVV10 in our DFT code relaxed, mostly from a learned potential's proposal. Each element's binding energies are tied to one measured line, so the functionals' agreement on their size shows little, and it's their changes between members that test them. The runs have a frozen core, and on our test molecules r²SCAN's 2p shifts of Al, Si, P and S were on average 6 to 7% larger than all-electron PySCF's, by up to 0.6 eV, and some metals' were off by as large a share or more. A small shift whose initial- and final-state parts nearly cancel can be off by a larger one. A member with unlike atoms of an element gives the sort that its note names. Unless the quantity names an element, that atom can be of another element from one member to the next, as the one that binds comes first. Outside metals each face has its own zero, its vacuum level, so a change of binding energy between faces includes that of their potentials, and spectra wouldn't show it as it stands. Members can differ in their site and coverage, and their own records have the known errors."], "members": [{"member": "SiMe3F", "note": "1s of C in C3H9Si, bonded to 3 H and Si; its sort is unchecked against measurements", "r²SCAN": 289.8, "HSE06": 289.84, "PBEsol": 289.81}, {"member": "SiMe3Cl", "note": "1s of C in C3H9Si, bonded to 3 H and Si; its sort is unchecked against measurements", "r²SCAN": 289.29, "HSE06": 289.32, "PBEsol": 289.31}, {"member": "SiMe3(OMe)", "note": "1s of C in CH3O, bonded to 3 H and O; its sort is unchecked against measurements", "r²SCAN": 291.19, "HSE06": 291.21, "PBEsol": 291.1}], "agreement": {"margin": 0.1, "all methods": {"on_each_member's_sign": {"agree": 3, "disagree": 0}, "on_each_pair's_order": {"agree": 3, "disagree": 0}}, "HSE06 against r²SCAN": {"on_each_member's_sign": {"agree": 3, "disagree": 0}, "on_each_pair's_order": {"agree": 3, "disagree": 0}, "mean_difference": 0.03, "mean_absolute_difference_as_percent_of_the_mean_size": 0.0, "mean_absolute_difference_in_changes_between_members_as_percent_of_their_mean_size": 1.1}, "PBEsol against r²SCAN": {"on_each_member's_sign": {"agree": 3, "disagree": 0}, "on_each_pair's_order": {"agree": 3, "disagree": 0}, "mean_difference": -0.02, "mean_absolute_difference_as_percent_of_the_mean_size": 0.0, "mean_absolute_difference_in_changes_between_members_as_percent_of_their_mean_size": 5.8}}}, {"quantity": "shift from the substrate's own line, of a surface atom that the species has changed, in eV", "methods_and_checks": ["Plane-wave PAW DFT in VASP 6.6.1, as the difference of total energies with and without a core hole, corrected on a surface for the hole's periodic images. Each functional takes the same structure, which r²SCAN+rVV10 in our DFT code relaxed, mostly from a learned potential's proposal. Each element's binding energies are tied to one measured line, so the functionals' agreement on their size shows little, and it's their changes between members that test them. The runs have a frozen core, and on our test molecules r²SCAN's 2p shifts of Al, Si, P and S were on average 6 to 7% larger than all-electron PySCF's, by up to 0.6 eV, and some metals' were off by as large a share or more. A small shift whose initial- and final-state parts nearly cancel can be off by a larger one. A member with unlike atoms of an element gives the sort that its note names. Unless the quantity names an element, that atom can be of another element from one member to the next, as the one that binds comes first. Outside metals each face has its own zero, its vacuum level, so a change of binding energy between faces includes that of their potentials, and spectra wouldn't show it as it stands. Members can differ in their site and coverage, and their own records have the known errors."], "members": [{"member": "SiMe3F", "note": "4f7/2 of surface Hf bonded to 6 O, and to F of the species; its sort is unchecked against measurements", "r²SCAN": 0.12, "HSE06": 0.13, "PBEsol": 0.12}, {"member": "SiMe3Cl", "note": "4f7/2 of surface Hf bonded to 6 O, and to Cl of the species; its sort is unchecked against measurements", "r²SCAN": 0.1, "HSE06": 0.1, "PBEsol": 0.08}, {"member": "SiMe3(OMe)", "note": "4f7/2 of surface Hf bonded to 6 O, and to O of the species; its sort is unchecked against measurements", "r²SCAN": -0.15, "HSE06": -0.15, "PBEsol": -0.16}], "agreement": {"margin": 0.1, "all methods": {"on_each_member's_sign": {"agree": 2, "disagree": 0, "too_close_to_tell": 1}, "on_each_pair's_order": {"agree": 2, "disagree": 0, "too_close_to_tell": 1}}, "HSE06 against r²SCAN": {"on_each_member's_sign": {"agree": 2, "disagree": 0, "too_close_to_tell": 1}, "on_each_pair's_order": {"agree": 2, "disagree": 0, "too_close_to_tell": 1}, "mean_difference": 0.00333, "mean_absolute_difference_as_percent_of_the_mean_size": 2.7, "mean_absolute_difference_in_changes_between_members_as_percent_of_their_mean_size": 3.7}, "PBEsol against r²SCAN": {"on_each_member's_sign": {"agree": 2, "disagree": 0, "too_close_to_tell": 1}, "on_each_pair's_order": {"agree": 2, "disagree": 0, "too_close_to_tell": 1}, "mean_difference": -0.01, "mean_absolute_difference_as_percent_of_the_mean_size": 8.1, "mean_absolute_difference_in_changes_between_members_as_percent_of_their_mean_size": 7.4}}}]}